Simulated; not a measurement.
{"formula": "SnSO4", "space_group": "Pnma", "property": "large polarons", "method": {"name": "r²SCAN+rVV10, by Fröhlich's model and Feynman's solution of it, from the band masses, the Born charges and the vibrations at Γ, with the response to a field in r²SCAN", "program": "dft", "known_error": "In our tests on six simple semiconductors and halides, the electrons' coupling lay within 20% of the value that follows from measurements in five (listed by Devreese, arXiv:cond-mat/0004497) and was half of it in CuCl (whose measured phonon we took from memory), and holes, edges of d or f bands and compounds of Pb, Bi or Po weren't tested."}, "notes": ["Spin–orbit coupling is left out. Where an edge is made of the levels of Sn, other than s levels, it can change that carrier's mass severalfold, and the other values change with the mass.", "Masses are in electron masses, at the polar phonons' energy from each band edge, and α is the Fröhlich coupling. The model leaves out short-range forces, which can trap a carrier whatever its α.", "Here k is in the reciprocal vectors of the cell that is given.", "The remaining notes are on the crystal's structure and ground state.", "The gap in r²SCAN+rVV10 is typically 20 to 30% too narrow, by our tests."], "structure": {"cell": {"a": 8.75, "b": 5.339, "c": 7.093}, "sites": [["Sn", "4c", 0.2153, 0.25, 0.2167], ["S", "4c", 0.0775, 0.25, 0.6767], ["O", "4c", 0.2014, 0.25, 0.5317], ["O", "4c", 0.4244, 0.25, 0.9037], ["O", "8d", 0.1002, 0.0229, 0.7964]], "relaxed_in": "r²SCAN+rVV10", "starting_structure": "a measured one from the Crystallography Open Database"}, "values": {"electron_frohlich_coupling": 4.28, "electron_polaron_binding_meV": 186, "electron_polaron_mass_m_e": 2.6, "hole_frohlich_coupling": 5.81, "hole_polaron_binding_meV": null, "hole_polaron_mass_m_e": null, "mean_longitudinal_polar_phonon_meV": 41}, "ground_state": {"method": "r²SCAN+rVV10", "program": "dft", "energy_above_hull_meV_per_atom": 54, "magnetic_order": "none"}, "notes_on_the_results": {"notes": ["ε∞ is 3.40 and ε₀ is 14.9, and 1/ε∞ − 1/ε₀, as a mean over directions, is 0.226. The longitudinal polar modes that screen most lie between 13 and 146 meV. One mean stands for them only roughly.", "Electrons, at the zone-boundary point k = (0, 0.5, 0.5): the conductivity mass is 0.88, and α uses ⟨√m⟩² = 0.91, over 2 bands. Summed over the polar modes, α is 4.28, and with a mean phonon of 41 meV the length √(ħ/2mω) is 10.2 Å. The polaron is bound by 186 meV, and its mass is 2.6. The bands' mixing, which is left out, would make the polaron heavier.", "Holes, at a point near k = (0, 0.31, 0): the conductivity mass is 1.6, and α uses ⟨√m⟩² = 1.7. Summed over the polar modes, α is 5.81, and with a mean phonon of 41 meV the length √(ħ/2mω) is 7.5 Å. The polaron is bound by 264 meV, and its mass is 13. The polaron's binding and mass count as no value, since so strongly coupled a carrier may well trap itself and hop, which a large polaron's model doesn't describe. At 0.36 Å⁻¹ from this edge the band is still within 0.04 eV of it, where even the heaviest fitted mass would put it 0.20 eV away. So the band is flatter along that way than the model takes it to be, or has another valley there, and these carriers' values are rough."]}, "run_times": {"this_property": ["r²SCAN+rVV10 finite-difference Γ-point phonons with their ground state (24 atoms, 36 k-points): 64 s on 16 vCPUs (AMD EPYC).", "r²SCAN DFPT permittivity and Born charges with their ground state (24 atoms, 36 k-points, further k-points of its own for the field's response): 17 s on 16 vCPUs (AMD EPYC).", "r²SCAN+rVV10 single point with band energies, 2 runs (24 atoms, 36 k-points): 9 s (bands at 56 k-points) and 17 s (bands at 98 k-points) on 16 vCPUs (AMD EPYC).", "r²SCAN+rVV10 single point with band energies (24 atoms, 36 k-points, bands at 1 k-point): 13 s on 4 vCPUs (AMD EPYC).", "Together these used 29 vCPU-minutes."]}}